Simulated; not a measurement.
{"formula": "NaCoNbSe3", "space_group": "P2_1/m", "property": "effective masses", "method": {"name": "r²SCAN without spin–orbit coupling or phonons, as the bare bands' conductivity masses, averaged over each edge's carriers at 300 K", "program": "The DFT code and BoltzTraP2 26.3.1", "known_error": "We have no test on magnets, whose masses depend strongly on the functional."}, "notes": ["A carrier's mass is the harmonic mean over directions.", "The distance to the next band is the least at one k-point, among the states within 0.1 eV of the edge.", "The moments are held in their order, which a real crystal may have lost at 300 K. Another order, even of nearly the same energy, can halve or double a heavy mass.", "The remaining notes are on the crystal's structure and ground state.", "r²SCAN's large moments can open a gap in a chalcogenide or pnictide of Fe, Co or Ni that is really a metal, as FeSe is, though a real gap may also be over twice as wide.", "r²SCAN can choose the wrong magnetic order, or give one to a crystal that really has none.", "r²SCAN puts the magnetic metals Cr, Fe and Co too low in energy beside many of their compounds, so this crystal's energy above the hull may be too high."], "caution": "Some of these results are doubtful; see the notes after them.", "structure": {"cell": {"a": 7.792, "b": 3.637, "c": 9.474, "beta": 110.8}, "sites": [["Na", "2e", 0.2379, 0.25, 0.2176], ["Co", "2e", 0.4156, 0.25, 0.8953], ["Nb", "2e", 0.7936, 0.25, 0.3193], ["Se", "2e", 0.4262, 0.25, 0.6496], ["Se", "2e", 0.7481, 0.25, 0.0396], ["Se", "2e", 0.937, 0.25, 0.6298]], "relaxed_in": "r²SCAN", "starting_structure": "a calculated one from the Alexandria database"}, "values": {"electron_mass_mₑ": 0.66, "electron_masses_by_direction_mₑ": {"along b": 0.23, "at 21° from the normal to the bc plane": 7.3, "at 10° from [10−1]": 43}, "electron_density_of_states_mass_mₑ": 2.1, "effective_density_of_conduction_states_at_300_K_per_cm3": 7.4e+19, "distance_to_the_next_conduction_band_of_its_spin_eV": 0.07, "hole_mass_mₑ": 2.4, "hole_masses_by_direction_mₑ": {"along b": 0.87, "at 3° from [101]": 13, "at 15° from [10−1]": 42}, "hole_density_of_states_mass_mₑ": 4.8, "effective_density_of_valence_states_at_300_K_per_cm3": 2.6e+20, "distance_to_the_next_valence_band_of_its_spin_eV": 0.15}, "ground_state": {"method": "r²SCAN", "program": "dft", "energy_above_hull_meV_per_atom": 17, "magnetic_order": "antiferromagnetic"}, "notes_on_the_results": {"notes": ["The gap of these bands, 0.12 eV, is well under HSE06's, 0.98, but HSE06 can overstate the gaps of such compounds, so either may be the nearer.", "The real crystal may be a metal, without these band edges.", "The magnetic cell is twice as large as the crystal's primitive cell. That folds the bands, so the next band can be the same one, brought from another wavevector."]}, "run_times": {"this_property": ["r²SCAN single point with band energies, 7 runs (24 atoms, 256 k-points, spin-polarised): from 2.0 min (bands at 255 k-points) to 6.9 min (bands at 320 k-points) on 16 vCPUs, summing to 28 min.", "BoltzTraP2, band interpolation and Boltzmann transport (24 atoms, 12 bands, 693 irreducible k-points): 41 s on 4 vCPUs (AMD EPYC).", "Together these used 7.4 vCPU-hours."]}}